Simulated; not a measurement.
{"fragment": "H2", "formula": "H2", "covered_by": "CH3*, 8 in the cell, or 7.4 a nm²", "face": "RuAl(100)", "about": "Part of a network of reactions for the thermal atomic layer deposition of RuAl on itself. The slab was cut from the crystal at rev-vdW-DF2's lattice (a = 2.993 Å), and is 8.8 Å thick, with its lowest 57% of atoms held and Al outermost. In rev-vdW-DF2 it had the lowest surface energy of 8 endings of 5 low-index faces that aren't polar, each in its smallest cell, at chemical potentials midway between those of the film's equilibria with its two neighbouring solids. In rev-vdW-DF2's tests of this slab with Cl, CO and an adatom, a finer k-mesh than the energies' moved an energy of adsorption by up to 0.02 eV (0.9%), a wider cell (where the site was the same) by 0.02 eV (0.9%), and more held layers by 0.02 eV (1.2%), where the percentages are of those energies' mean size.", "method": "Plane-wave PAW DFT in our DFT code. rev-vdW-DF2 made the structures and vibrations, from starts that learned potentials proposed, and r²SCAN+rVV10, optB88-vdW and RPBE are single points on those structures. optB88-vdW is close kin to rev-vdW-DF2, so their agreement shows little. RPBE has no dispersion, so it binds large fragments too weakly, to the slab and to each other. A star marks what is adsorbed. Energies are electronic, with no zero-point energy unless they say so. PET-MAD ran with D3 dispersion. The slab is Al48Ru36, with its lowest 48 atoms held, in a cell of 1.07 nm² by 27.5 Å, with a dipole correction. Its k-mesh is 2×2 shifted for structures and 3×3 for energies, which are extrapolated from a Gaussian smearing of 0.2 eV. Each energy had a search for lower electronic states. rev-vdW-DF2's also tested for a magnet, and the other methods have spin only where it found one. In a bond or a structure the slab's atoms are marked (s) and the layer's (l), and z is from the slab's highest atom under the layer alone. Atoms count as bonded within 1.22 times the sum of their covalent radii plus 0.1 Å, and hollows of different stacking aren't told apart. Wavenumbers are with the slab held still, so by the reduced mass the stretch of a bond to one of its atoms is too low, by up to about half where that atom is much the lighter. The layer is held still too, so the stretch of a heavy atom's bond to one of its light atoms can be several times too low. The layer's copies are spectators, and whatever the equation names is added to them. Every structure has that same count, which stay whole on the slab but are arranged anew, and its energy is taken against the layer alone, as its own search arranged it, which needn't be the lowest way. What is added can squeeze the spectators into the rest of a small cell, which can cost more than on a wide face at this coverage. Only a metal atom that is added, bare or in a complex, may bond to spectators, and not if one of its ligands is their like. Any other bond to one counts as another species, and so as another step. Whether such a layer would form, or last at a process's temperature, isn't tested here.", "the_layer_alone_in_rev-vdW-DF2": {"copies_by_their_bonds": {"C to 1 Al": 8}}, "known_errors": ["Against 9 binding energies of H, O and small molecules on Ru, Rh and Ir, derived from measurements, the mean absolute error was 0.33 eV (29% of the mean size) in rev-vdW-DF2, 0.49 (43%) in r²SCAN+rVV10, 0.33 (29%) in optB88-vdW and 0.29 (25%) in RPBE. In rev-vdW-DF2, all of them were too strong. RPBE's error is mostly that of NH₃ and two alkanes, which it binds too weakly or not at all. In rev-vdW-DF2, 7 differences between them of over 0.2 eV (0.61 on average) were 25% off, and 100% had the right sign. So rev-vdW-DF2 missed our pass mark (0.2 eV and 25%, with differences under 50% off and 85% right in sign). Trends between faces are barely tested. No measured case had a halogen, a precursor or a large ligand, or was on Mo or a compound.", "That check is of clean faces. Among spectators only two values were checked, water's binding among O on Ru and CO's barrier to burning among O on Rh (with 0.44 of a layer, against the measured 0.5), and the mean absolute error was 0.18 eV (20% of the mean size) in rev-vdW-DF2, 0.33 (37%) in r²SCAN+rVV10, 0.18 (21%) in optB88-vdW and 0.27 (30%) in RPBE. These are too few for a pass.", "A lower arrangement may exist. A fragment that is no step's reactant has seldom had such a start.", "Of 161 random states and tops on covered faces, a search twice as long from another seed found one lower by over 0.1 eV for 29 (18%), by 1.12 eV at most, and only a higher one for 25. It found one for 1 of the 2 that had none.", "In 14 random cases with no spin in the narrower cells, VASP's r²SCAN+rVV10 gave the saddles' heights over their two ends within 0.008 eV of this program's on average (1.0% of their mean size), and 0.04 eV at worst."], "search": "The learned potential PET-MAD relaxed 56 starts, and then 32 changes to the lowest. The starts brought the free molecule down onto the layer or into a hole in it, or took its poses from the clean face, so a lower form may lie behind a barrier. Another learned potential relaxed the lowest again. DFT relaxed 5 of the proposed structures.", "reaction": "H2(g) → H2*", "its_energy_eV": {"covered": {"rev-vdW-DF2": -0.05, "r²SCAN+rVV10": -0.04, "optB88-vdW": -0.07, "RPBE": 0.01, "range": "0.08 eV, of values near zero (0.03 eV without RPBE)", "signs": "too near zero to tell"}, "clean": {"rev-vdW-DF2": -0.05, "r²SCAN+rVV10": -0.04, "optB88-vdW": -0.06, "RPBE": 0.01}}, "rise_from_the_clean_face_eV": {"rev-vdW-DF2": 0.0, "r²SCAN+rVV10": 0.01, "optB88-vdW": -0.01, "RPBE": 0.0, "range": "0.02 eV, of values near zero (0.02 eV without RPBE)", "signs": "too near zero to tell"}, "in_rev-vdW-DF2": {"bonded": "it lies clear of the slab", "bonded_on_the_clean_face": "no bond to the slab", "bonds_to_the_slab_Å": "none, and the nearest contact is 4.97 Å", "own_bonds_Å": {"H1–H2": 0.75}, "bader_charge_e": -0.0, "bader_charges_e": {"H1": -0.0, "H2": -0.0}, "work_function_eV": {"the_layer_alone": 5.18, "with_it": 5.17}, "wavenumbers_cm-1": "101i 33 109 130 167 4288", "to_the_nearest_spectators_Å": ["H2–H(l) 2.65", "H1–H(l) 2.67", "H2–H(l) 2.99"], "structure_Å": "H1 0.00 0.00 4.57; H2 0.55 -0.51 4.58; H(l) 1.73 -1.10 2.28; H(l) -1.10 0.79 2.28; H(l) -0.93 -2.02 2.47"}, "doubts": ["Some of these results are doubtful; see the notes after them."], "notes_on_the_results": {"doubts": ["H2* has an imaginary mode, of 101i cm⁻¹, so a lower structure may lie near."]}, "run_times": ["a search for a fragment's layers with the learned potential PET-MAD (140 atoms): 3,608 s on 16 vCPUs (AMD EPYC).", "anneals by molecular dynamics, and relaxations with a learned potential, and not DFT (116 atoms): 127 s on one shared H100.", "relaxations with a learned potential, and not DFT, 2 runs (116 to 118 atoms): 1 s each on one shared H100.", "rev-vdW-DF2 relaxation of a slab in our DFT code, 10 runs (116 to 118 atoms): 62 to 736 s each on 16 vCPUs (AMD EPYC, Intel Xeon).", "rev-vdW-DF2 single point on a slab in our DFT code, with a search for lower electronic states, 4 runs (116 to 118 atoms): 30 to 799 s each on 16 vCPUs (AMD EPYC, Intel Xeon).", "a search for a fragment's poses with the learned potential PET-MAD (86 atoms): 145 s on 16 vCPUs (AMD EPYC).", "a search for a fragment's poses among spectators with the learned potential PET-MAD (118 atoms): 374 s on 16 vCPUs (AMD EPYC).", "r²SCAN+rVV10 single point on a slab in our DFT code, with a search for lower electronic states, 2 runs (116 to 118 atoms): 120 to 159 s each on 16 vCPUs (AMD EPYC).", "optB88-vdW single point on a slab in our DFT code, with a search for lower electronic states, 2 runs (116 to 118 atoms): 42 to 75 s each on 16 vCPUs (AMD EPYC).", "RPBE single point on a slab in our DFT code, with a search for lower electronic states, 2 runs (116 to 118 atoms): 66 to 166 s each on 16 vCPUs (Intel Xeon).", "rev-vdW-DF2 force constants of an adsorbate by finite differences in our DFT code (118 atoms): 244 s on 16 vCPUs (AMD EPYC)."]}